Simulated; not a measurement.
{"formula": "YNiCuSn2", "space_group": "I-4m2", "property": "relaxed structure and formation energy", "method": {"name": "r²SCAN", "program": "dft", "known_error": "On alloys and other crystals with few anions or none in our tests, it missed measured formation enthalpies by 0.05 eV per atom and volumes by 1.5% on average. Its competing phases and elements may have used any of our builds. Put on one zero, their energies agreed within 0.13 meV per atom in nine of ten, but about one magnetic run in fifty ended in another state."}, "notes": ["A learned potential took the relaxation's first steps, and DFT finished it. No distortion of lower symmetry was looked for, except any that an order of spins or orbitals brings, so the crystal may be unstable against one.", "The values with spin–orbit coupling rest on a further run, with no atom moved. All the others leave it out.", "The hull is built from a list of measured and predicted phases of these elements, in the same method. Most of those were relaxed by a learned potential and then loosely by DFT, which in a few left the potential's cell as it was.", "In our tests the cohesive energies of 22 transition metals missed by 0.4 eV per atom on average, and a compound carries its elements' errors in proportion.", "The states at the Fermi level are averaged over about 0.1 eV.", "The formation energy is relative to hcp Y (ferromagnetic in r²SCAN, unlike the real metal; the moments lower that metal by about 40 meV per Y atom), ferromagnetic fcc Ni, fcc Cu and grey Sn.", "Our list of phases has no other structure of this formula, so none was compared.", "r²SCAN puts grey tin, the reference for Sn, about 0.1 eV per atom too far below white tin, the metal (against the real difference in Mehl et al., arXiv:2010.07168). So a metal's formation energy can be about 0.1 eV too high for each Sn atom, as our fit to measured intermetallics also finds, with a wide scatter. That changes its energy above the hull only where elemental Sn is a competing phase."], "structure": {"cell": {"a": 4.305, "c": 10.767}, "sites": [["Y", "2a", 0, 0, 0], ["Ni", "2c", 0, 0.5, 0.25], ["Cu", "2d", 0, 0.5, 0.75], ["Sn", "4e", 0, 0, 0.3705]], "relaxed_in": "r²SCAN", "before_relaxation": {"source": "a guess, made by putting other elements into a known structure and scaling its cell", "space_group": "I-4m2", "cell": {"a": 4.313, "c": 10.628}, "sites": [["Y", "2a", 0, 0, 0], ["Ni", "2c", 0, 0.5, 0.25], ["Cu", "2d", 0, 0.5, 0.75], ["Sn", "4e", 0, 0, 0.3779]]}}, "values": {"formation_energy_eV_per_atom": -0.391, "energy_above_hull_meV_per_atom": 102, "cohesive_energy_eV_per_atom": 4.23, "band_gap_eV": 0.0, "states_at_fermi_level_per_eV_per_atom": 0.39, "unenhanced_sommerfeld_coefficient_mJ_per_K2_per_mol_of_atoms": 0.91, "density_g_per_cm3": 7.46, "volume_Å3_per_atom": 19.96, "magnetic_order": "none", "formation_energy_with_spin_orbit_eV_per_atom": -0.391, "band_gap_with_spin_orbit_eV": 0.0, "states_at_fermi_level_with_spin_orbit_per_eV_per_atom": 0.39, "dimensions_of_bonding": 3, "is_polar": false, "nearest_neighbours_Å": {"Cu–Sn": 2.51, "Ni–Sn": 2.51, "Y–Sn": 3.35}, "neighbours": {"Y": "8 Sn at 3.35 Å, 4 Ni at 3.45 Å and 4 Cu at 3.45 Å [2 more Sn at 3.99 Å]", "Ni": "4 Sn at 2.51 Å, 4 Cu at 3.04 Å and 4 Y at 3.45 Å", "Cu": "4 Sn at 2.51 Å, 4 Ni at 3.04 Å and 4 Y at 3.45 Å", "Sn": "2 Ni at 2.51 Å, 2 Cu at 2.51 Å, 1 Sn at 2.79 Å and 4 Y at 3.35 Å [1 more Y at 3.99 Å]"}, "lowest_mixture_of_other_formulas": [{"formula": "Ni6Sn5", "space_group": "C2/c", "share_of_atoms": 0.314, "formation_energy_eV_per_atom": -0.226, "structure_is_from": "our own calculations"}, {"formula": "Y3Cu4Sn4", "space_group": "Immm", "share_of_atoms": 0.314, "formation_energy_eV_per_atom": -0.567, "structure_is_from": "the Materials Project"}, {"formula": "YCuSn", "space_group": "F-43m", "share_of_atoms": 0.257, "formation_energy_eV_per_atom": -0.681, "structure_is_from": "our own calculations"}, {"formula": "YNiSn2", "space_group": "Pnma", "share_of_atoms": 0.114, "formation_energy_eV_per_atom": -0.6, "structure_is_from": "the Materials Project"}], "energy_above_that_mixture_meV_per_atom": 102}, "notes_on_the_results": {"notes": ["No lower state came from starting with parallel or opposed spins."]}, "run_times": {"relaxation_and_ground_state": ["The learned potential PET-OMat, first guess at the structure, which DFT may not use (5 atoms): 9 s on 4 vCPUs (AMD EPYC).", "r²SCAN single point, 10 runs: from 7 s (5 atoms, 392 k-points, light settings) to 25 s (10 atoms, 200 k-points, spin-polarised, light settings) on 4 vCPUs (AMD EPYC), summing to 2.2 min.", "r²SCAN single point (10 atoms, 256 k-points, spin-polarised, light settings): 20 s on 16 vCPUs (AMD EPYC).", "r²SCAN relaxation (5 atoms, 400 k-points, 5 steps): 17 s on 4 vCPUs (AMD EPYC).", "r²SCAN single point with band energies (5 atoms, 512 k-points, bands at 199 k-points): 29 s on 4 vCPUs (AMD EPYC).", "r²SCAN single point with density of states (5 atoms, 243 k-points, 1,944-point k-mesh for the density of states): 18 s on 4 vCPUs (AMD EPYC).", "r²SCAN+SOC single point with density of states (5 atoms, 243 k-points, 1,944-point k-mesh for the density of states): 18 s on 16 vCPUs (AMD EPYC).", "Together these used 24 vCPU-minutes."]}}